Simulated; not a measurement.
{"formula": "Sr3P2F", "space_group": "C2/c", "property": "core-level binding energy in X-ray photoemission", "of": {"line": "Sr 3d5/2"}, "method": {"name": "HSE06 without the valence electrons' spin–orbit coupling, with a core electron taken out of one atom in a supercell of 72 atoms, and the valence electrons relaxed (ΔSCF)", "program": "dft", "known_error": "In our tests without moments, this calculation in HSE06 put 15 measured lines of elements past Ti too low by 0.4 to 2.8 eV, so only differences between one element's crystals should be set against measurements."}, "notes": ["The hole leaves the supercell charged. The DFT code adds 0.29 eV for its periodic images, with the electrons' permittivity of 5.5 to 6.2 that it gives in r²SCAN.", "Counted from the valence band's top, an energy tells as much of that top as of the atom's charge, and a spectrum that is counted from the Fermi level would lie higher.", "The sites of Sr are numbered as the structure lists them, and a value without a site is the mean over its atoms.", "The energies are the calculation's own, with no measured line to set their scale. In the supercell, the DFT code's search for a lower state of the electrons was off. Satellites, vibrations and surfaces are left out.", "The remaining notes are on the crystal's structure and ground state.", "The gap in r²SCAN+rVV10 is typically 20 to 30% too narrow, by our tests."], "structure": {"cell": {"a": 6.181, "b": 14.346, "c": 14.397, "beta": 100.33}, "sites": [["Sr", "4e", 0, 0.0017, 0.25], ["Sr", "4e", 0, 0.6168, 0.25], ["Sr", "8f", 0.1758, 0.3135, 0.3734], ["Sr", "8f", 0.2411, 0.0862, 0.013], ["P", "8f", 0.1418, 0.192, 0.8146], ["P", "8f", 0.2372, 0.1069, 0.4251], ["F", "8f", 0.2071, 0.4943, 0.3402]], "relaxed_in": "r²SCAN+rVV10", "starting_structure": "a calculated one from the Alexandria database"}, "values": {"binding_energy_from_the_valence_band_top_eV": 131.74, "binding_energy_from_the_valence_band_top_by_site_eV": {"Sr1": 131.37, "Sr2": 131.84, "Sr3": 131.67, "Sr4": 131.93}, "counted_from": "the valence band's top"}, "ground_state": {"method": "r²SCAN+rVV10", "program": "dft", "energy_above_hull_meV_per_atom": 86, "magnetic_order": "none"}, "notes_on_the_results": {"notes": ["The same calculation in plain r²SCAN gives a mean of 133.35 eV. Part of that difference is the core's own, and alike in all of the element's crystals."]}, "run_times": {"this_property": ["HSE06 single point (24 atoms, 12 k-points): 45 s on 16 vCPUs (Intel Xeon).", "r²SCAN DFPT permittivity and Born charges with their ground state (24 atoms, 30 k-points, further k-points of its own for the field's response): 84 s on 16 vCPUs (Intel Xeon).", "pydefect, image-charge correction: 2 s on 4 vCPUs (AMD EPYC).", "HSE06 ΔSCF core-level binding energy from a ground state and a spin-polarised core-hole run, 4 runs (72 atoms, 4 k-points): 20 to 77 min each on 32 vCPUs (Intel Xeon), summing to 3.1 h.", "r²SCAN+rVV10 single point (24 atoms, 12 k-points): 17 s on 4 vCPUs (Intel Xeon).", "r²SCAN single point (24 atoms, 12 k-points): 17 s on 4 vCPUs (Intel Xeon).", "r²SCAN ΔSCF core-level binding energy from a ground state and a spin-polarised core-hole run, 4 runs (72 atoms, 4 k-points): 63 s to 3.4 min each on 16 vCPUs, summing to 7.6 min.", "Together these used 102 vCPU-hours."]}}